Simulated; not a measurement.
{"conductor": "Rh (fcc)", "boundary": "Σ57 (871)[-111] symmetric tilt boundary", "disorientation_deg": 13.2, "series": ["The resistance of grain boundaries in Rh (fcc): symmetric tilt about [-111]", "The resistance of the Σ57 (871)[-111] symmetric tilt boundary in cubic conductors"], "method": "Landauer transmission at zero bias between two semi-infinite perfect crystals, from plane-wave PAW DFT in our DFT code, in r²SCAN, PBEsol and LAK (the meta-GGA of Lebeda, Aschebrock and Kümmel), all on one structure. The junction's potential comes from a slab of 302 atoms, with about 15 Å or more of each crystal, k-points that span 38 Å or more, a Gaussian smearing of 0.1 eV and no search for lower electronic states. Each crystal's potential comes from a bulk run of its own. The plane waves fade out smoothly around 450 eV in r²SCAN, 360 eV in PBEsol and 570 eV in LAK. The conductance per area, G, is averaged over the electrons' energies at 300 K, with the atoms at rest, and is summed over 198 inequivalent k-points in r²SCAN, which the program refined. With G₁ and G₂ the perfect crystals' ballistic conductances, the specific resistance is 1/G − (1/G₁ + 1/G₂)/2, a formula that takes the arriving electrons' directions to be randomised. 1 fΩ m² is 10⁻¹⁵ Ω m². In r²SCAN, PBEsol and LAK we left out the program's second self-consistent run, at 300 K and on refined k-points.", "structure_found_by": "The clean boundary is flat, ordered and at 0 K. 8,652 trials on interatomic potentials, ranked by the learned potential PET-MAD, proposed its forms. r²SCAN relaxed the best in a periodic bicrystal, whose boundaries are about 12 Å apart, and this is the lowest that ended soundly, or the simplest that ties with it. It was then set between two perfect crystals at r²SCAN's lattice, which were held at the offset of that bicrystal's grains, and r²SCAN relaxed the 24 Å between them again, in a slab with about 7 Å or more of each.", "tests": "On 15 ordered grain boundaries in 11 conductors, 25 Å of each crystal in the slab changed the resistance by at most 0.5%. Relaxing a region about 10 Å thicker around each of those boundaries changed its resistance by at most 2%. As a second code, SIESTA with TBtrans repeated 200 of our smaller ordered boundaries in PBEsol, on the same structures and by the same formula. Of those, 95 had a guest, and 183 were drawn at random. It gave no result on 2 more. Our DFT code's whole resistance differed from SIESTA's by a median 1.3%, and by at most 20%.", "lab_check": "This method missed its lab check. As a share of what measured polycrystals show for each boundary crossed, which is itself uncertain by up to twofold, the median resistance of clean coincidence boundaries was about 90% in Al, 20% in Cu and 20% in Ni. Against less certain measurements it was about 50% in Au and 80% in Mo. Aluminium's coherent twin resisted 9 times as much as in its one measurement, in each of two programs. Earlier studies by this method missed too, as real boundaries in bulk metals resisted more than the calculated ones.", "doubts": ["Some of these results are doubtful; see the notes after them."], "results": {"r²SCAN": {"specific_resistance_fOhm_m2": 0.245, "conductance_per_fOhm_m2": 1.48, "perfect_crystal's_ballistic_conductance_per_fOhm_m2": 2.32, "percent_of_channels_reflected": 36.2, "program's_estimate_of_the_k_sum's_error_in_the_conductance_percent": 0.9}, "PBEsol": {"specific_resistance_fOhm_m2": 0.249, "conductance_per_fOhm_m2": 1.464, "perfect_crystal's_ballistic_conductance_per_fOhm_m2": 2.3, "percent_of_channels_reflected": 36.4, "program's_estimate_of_the_k_sum's_error_in_the_conductance_percent": 0.9}, "LAK": {"specific_resistance_fOhm_m2": 0.239, "conductance_per_fOhm_m2": 1.501, "perfect_crystal's_ballistic_conductance_per_fOhm_m2": 2.34, "percent_of_channels_reflected": 35.9, "program's_estimate_of_the_k_sum's_error_in_the_conductance_percent": 0.8}}, "range_across_methods_as_percent_of_their_mean": 4.0, "resistivity_that_one_such_boundary_across_a_line_every_10_nm_would_add_uOhm_cm": {"r²SCAN": 2.45, "PBEsol": 2.49, "LAK": 2.39}, "copper_calculated_likewise": {"boundary": "Σ57 (871)[-111] symmetric tilt boundary", "specific_resistance_fOhm_m2": {"r²SCAN": 0.0641, "PBEsol": 0.0639, "LAK": 0.0653}, "this_boundary's_over_that": {"r²SCAN": 3.8, "PBEsol": 3.9, "LAK": 3.7}}, "the_boundary": {"about": "In r²SCAN, for the clean boundary in the periodic bicrystal. A bond joins atoms within 3.24 Å. An atom is disturbed if its neighbours lie, as a root mean square, over a tenth of the shortest bond from their places in either grain. The grains are distorted even in their middles, so the bicrystal's two boundaries interact. ", "lattice_constants_A": [3.801, 3.801, 3.801], "energy_J_m2": 1.286, "excess_volume_A3_per_A2": 0.25, "repeat's_area_A2": 77.1, "the_boundary's_plane_is": "a mirror", "disturbed_atoms_per_nm2": 24.6, "net_bonds_missing_per_nm2": 11.7, "shortest_distances_A": {"bicrystal": {"Rh–Rh": 2.45}, "bulk": {"Rh–Rh": 2.69}}}, "its_electrons": {"method": "r²SCAN", "percent_reflected_at_0.15_eV_below_the_Fermi_level_at_it_and_0.15_eV_above": [36, 36, 37], "least_and_most_Bader_charge_e": {"between_the_crystals": {"Rh": [-0.02, 0.02]}, "in_the_lower_crystal": {"Rh": 0.0}}}, "structure": {"repeat_in_the_plane_A": [[6.5829, 0.0, 0.0], [0.0, 11.7143, 0.0]], "lower_crystal": {"fills_the_heights_below_A": -0.055, "vectors_A": [[-6.5829, 0.0, 0.0], [0.0, -11.7143, 0.0], [-2.1943, 1.5414, 0.178]], "atoms_A": [["Rh", 4.389, 5.086, 5.907]]}, "atoms_between_A": [["Rh", 4.386, 1.077, 0.024], ["Rh", 2.192, 2.622, 0.194], ["Rh", 0.002, 4.168, 0.375], ["Rh", 4.393, 5.707, 0.563], ["Rh", 2.196, 7.247, 0.748], ["Rh", -0.004, 8.785, 0.928], ["Rh", 4.381, 10.321, 1.114], ["Rh", 2.188, 0.149, 1.279], ["Rh", -0.006, 1.694, 1.443], ["Rh", 4.39, 3.241, 1.621], ["Rh", 2.201, 4.784, 1.801], ["Rh", 0.006, 6.322, 2.003], ["Rh", 4.391, 7.86, 2.189], ["Rh", 2.188, 9.396, 2.36], ["Rh", -0.009, 10.938, 2.526], ["Rh", 4.38, 0.767, 2.684], ["Rh", 2.191, 2.313, 2.846], ["Rh", 0.007, 3.86, 3.026], ["Rh", 4.401, 5.4, 3.243], ["Rh", 2.203, 6.939, 3.433], ["Rh", -0.001, 8.473, 3.617], ["Rh", 4.38, 10.01, 3.791], ["Rh", 2.184, 11.553, 3.943], ["Rh", -0.011, 1.382, 4.093], ["Rh", 4.39, 2.932, 4.266], ["Rh", 2.207, 4.48, 4.447], ["Rh", 0.016, 6.021, 4.69], ["Rh", 4.396, 7.552, 4.886], ["Rh", 2.189, 9.081, 5.05], ["Rh", -0.012, 10.623, 5.207], ["Rh", 4.37, 0.451, 5.349], ["Rh", 2.182, 2.002, 5.491], ["Rh", 0.003, 3.56, 5.662], ["Rh", 4.412, 5.109, 5.928], ["Rh", 2.215, 6.639, 6.136], ["Rh", 0.004, 8.165, 6.321], ["Rh", 4.377, 9.699, 6.482], ["Rh", 2.174, 11.232, 6.611], ["Rh", -0.02, 1.07, 6.732], ["Rh", 4.387, 2.635, 6.887], ["Rh", 2.214, 4.186, 7.063], ["Rh", 0.033, 5.741, 7.398], ["Rh", 4.404, 7.25, 7.604], ["Rh", 2.192, 8.772, 7.76], ["Rh", -0.018, 10.301, 7.902], ["Rh", 4.37, 0.125, 8.006], ["Rh", 2.184, 1.691, 8.103], ["Rh", 6.563, 3.256, 8.249], ["Rh", 4.422, 4.824, 8.665], ["Rh", 2.229, 6.359, 8.907], ["Rh", 0.003, 7.871, 9.056], ["Rh", 4.372, 9.371, 9.222], ["Rh", 2.176, 10.904, 9.301], ["Rh", -0.01, 0.758, 9.367], ["Rh", 4.374, 2.327, 9.46], ["Rh", 2.153, 3.873, 9.58], ["Rh", 0.058, 5.497, 10.183], ["Rh", 4.399, 6.935, 10.408], ["Rh", 2.186, 8.469, 10.563], ["Rh", -0.013, 10.006, 10.634], ["Rh", 4.378, 11.579, 10.665], ["Rh", 2.188, 1.425, 10.698], ["Rh", -0.003, 2.987, 10.767], ["Rh", 2.413, 3.743, 11.992], ["Rh", 4.403, 2.166, 11.992], ["Rh", -0.004, 0.599, 11.992], ["Rh", 2.192, 10.747, 11.992], ["Rh", 4.388, 9.169, 11.992], ["Rh", 6.577, 7.574, 11.992], ["Rh", 2.257, 6.236, 11.992], ["Rh", 4.837, 4.804, 11.992], ["Rh", -0.003, 2.987, 13.217], ["Rh", 2.188, 1.425, 13.287], ["Rh", 4.378, 11.579, 13.319], ["Rh", -0.013, 10.006, 13.351], ["Rh", 2.186, 8.469, 13.421], ["Rh", 4.399, 6.935, 13.577], ["Rh", 0.058, 5.497, 13.802], ["Rh", 2.153, 3.873, 14.405], ["Rh", 4.374, 2.327, 14.524], ["Rh", -0.01, 0.758, 14.617], ["Rh", 2.176, 10.904, 14.683], ["Rh", 4.372, 9.371, 14.762], ["Rh", 0.003, 7.871, 14.929], ["Rh", 2.229, 6.359, 15.078], ["Rh", 4.422, 4.824, 15.32], ["Rh", 6.563, 3.256, 15.736], ["Rh", 2.184, 1.691, 15.882], ["Rh", 4.37, 0.125, 15.978], ["Rh", -0.018, 10.301, 16.083], ["Rh", 2.192, 8.772, 16.225], ["Rh", 4.404, 7.25, 16.381], ["Rh", 0.033, 5.741, 16.586], ["Rh", 2.214, 4.186, 16.921], ["Rh", 4.387, 2.635, 17.097], ["Rh", -0.02, 1.07, 17.252], ["Rh", 2.174, 11.232, 17.374], ["Rh", 4.377, 9.699, 17.502], ["Rh", 0.004, 8.165, 17.664], ["Rh", 2.215, 6.639, 17.849], ["Rh", 4.412, 5.109, 18.057], ["Rh", 0.003, 3.56, 18.323], ["Rh", 2.182, 2.002, 18.494], ["Rh", 4.37, 0.451, 18.635], ["Rh", -0.012, 10.623, 18.778], ["Rh", 2.189, 9.081, 18.935], ["Rh", 4.396, 7.552, 19.099], ["Rh", 0.016, 6.021, 19.295], ["Rh", 2.207, 4.48, 19.537], ["Rh", 4.39, 2.932, 19.719], ["Rh", -0.011, 1.382, 19.892], ["Rh", 2.184, 11.553, 20.042], ["Rh", 4.38, 10.01, 20.193], ["Rh", -0.001, 8.473, 20.368], ["Rh", 2.203, 6.939, 20.552], ["Rh", 4.401, 5.4, 20.742], ["Rh", 0.007, 3.86, 20.958], ["Rh", 2.191, 2.313, 21.138], ["Rh", 4.38, 0.767, 21.3], ["Rh", -0.009, 10.938, 21.459], ["Rh", 2.188, 9.396, 21.625], ["Rh", 4.391, 7.86, 21.796], ["Rh", 0.006, 6.322, 21.981], ["Rh", 2.201, 4.784, 22.184], ["Rh", 4.39, 3.241, 22.364], ["Rh", -0.006, 1.694, 22.541], ["Rh", 2.188, 0.149, 22.706], ["Rh", 4.381, 10.321, 22.871], ["Rh", -0.004, 8.785, 23.056], ["Rh", 2.196, 7.247, 23.237], ["Rh", 4.393, 5.707, 23.422], ["Rh", 0.002, 4.168, 23.61], ["Rh", 2.192, 2.622, 23.791], ["Rh", 4.386, 1.077, 23.961]], "upper_crystal": {"fills_the_heights_above_A": 24.04, "vectors_A": [[6.5829, 0.0, 0.0], [0.0, 11.7143, 0.0], [2.1943, -1.5414, 0.178]], "atoms_A": [["Rh", 2.194, 6.628, 17.9]]}}, "notes_on_the_results": {"doubts": ["Few or none of the search's random starts led straight to this form, so a lower one may well exist.", "In the transmission's longer slab r²SCAN leaves a force of 0.10 eV/Å on a relaxed atom."]}, "run_times": ["r²SCAN relaxation between two leads, in our DFT code (212 atoms): 294 s on 32 vCPUs (AMD EPYC).", "r²SCAN transmission in our DFT code (302 atoms): 313 s on one H100.", "PBEsol transmission in our DFT code (302 atoms): 332 s on one H100.", "LAK transmission in our DFT code (302 atoms): 401 s on one H100."]}